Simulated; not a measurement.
{"formula": "LiTa3O8", "space_group": "P2_1/c", "property": "surface energy and band edges", "of": {"face": "(1 0 -1)", "termination": "O, with 2 O at 1.06 Å and O at 1.30 Å beneath it as cut"}, "method": {"name": "r²SCAN on a slab, with HSE06 for the band edges that are marked so", "program": "dft", "known_error": "In our tests on ten faces, ionisation energies were on average 0.4 eV off in HSE06 and 0.8 in r²SCAN, and up to 1.1 and 1.7 too low (MgO), and seven faces' affinities 0.3 and 0.4 eV off on average, and up to 0.9 and 1.2; the surface energy is untested."}, "notes": ["The band edges are the crystal's own, and leave out the face's states in the gap.", "The cut isn't flat, but goes round some atoms.", "The cut breaks 8.0 Ta–O (1.93 to 2.04 Å) and 5.3 Li–O (2.09 to 2.14 Å) bonds per nm², for the two new faces together.", "The slab is bare and stoichiometric. A learned potential (PET-OMat) chose its cut and starting positions, from which r²SCAN relaxed it, with its middle held. A reconstruction may have been missed.", "The values leave out spin–orbit coupling.", "The remaining notes are on the crystal's structure and ground state.", "In a wide-gap oxide of Ti, V, Nb, Ta, Mo or W, the gap in r²SCAN is typically 0 to 15% below the measured edge of absorption, by our tests."], "caution": "Some of these results are doubtful; see the notes after them.", "values": {"surface_energy_J_per_m2": 1.25, "ionisation_energy_eV": 9.19, "electron_affinity_eV": 5.01, "ionisation_energy_hse06_eV": 10.01, "electron_affinity_hse06_eV": 4.76, "gap_at_face_eV": 3.51, "filled_surface_states_above_valence_top_eV": 0.67, "tensile_surface_stress_averaged_over_directions_N_per_m": -1.0, "outer_atoms_move_out_from_slab_middle_A": {"O": 0.15}}, "structure": {"cell": {"a": 7.463, "b": 5.045, "c": 15.269, "beta": 107.26}, "sites": [["Li", "4e", 0.237, 0.2438, 0.0786], ["Ta", "4e", 0.0105, 0.7405, 0.1627], ["Ta", "4e", 0.2517, 0.7431, 0.4225], ["Ta", "4e", 0.498, 0.7387, 0.1666], ["O", "4e", 0.0005, 0.0634, 0.0983], ["O", "4e", 0.0854, 0.5882, 0.7844], ["O", "4e", 0.1477, 0.0652, 0.4513], ["O", "4e", 0.2345, 0.6003, 0.1545], ["O", "4e", 0.2769, 0.085, 0.8455], ["O", "4e", 0.3544, 0.6059, 0.5392], ["O", "4e", 0.4182, 0.0669, 0.2182], ["O", "4e", 0.4605, 0.5785, 0.8985]], "relaxed_in": "r²SCAN", "starting_structure": "a calculated one from the Materials Cloud three-dimensional crystals database, as copied in the data set Massive Atomic Diversity", "slab": {"atoms": 144, "thickness_A": 22.0, "surface_cell": {"a": 5.04, "b": 14.87, "gamma": 90.0}}}, "ground_state": {"method": "r²SCAN", "program": "dft", "energy_above_hull_meV_per_atom": 0, "magnetic_order": "none"}, "notes_on_the_results": {"notes": ["Relaxing moves O atoms by up to 1.3 Å, so the values are of a face that has rearranged, and may no longer end as it was cut.", "Another cut of this face gives 1.25 J/m²."]}, "run_times": {"this_property": ["The learned potential PET-OMat, first guess at the structure, which DFT may not use (48 atoms): 11 s on 4 vCPUs (Intel Xeon).", "The learned potential PET-OMat, screening and relaxations of candidate slabs, 4 runs: from 3.4 min (at most 128 atoms, 1 face) to 27 min (at most 200 atoms, 10 faces) on 16 vCPUs, summing to 42 min.", "r²SCAN relaxation in a fixed cell, 8 runs (cell with vacuum): from 29 s (48 atoms, 12 k-points, 9 steps) to 3.5 min (144 atoms, 8 k-points, 9 steps) on 16 vCPUs (AMD EPYC), summing to 14 min.", "r²SCAN single point, 15 runs: from 11 s (48 atoms, 6 k-points, cell with vacuum) to 1.7 min (144 atoms, 8 k-points, cell with vacuum) on 16 vCPUs (AMD EPYC), summing to 9.9 min.", "r²SCAN single point with band energies, 4 runs (cell with vacuum): from 87 s (96 atoms, 12 k-points, bands at 29 k-points) to 3.4 min (144 atoms, 8 k-points, bands at 22 k-points) on 16 vCPUs (AMD EPYC), summing to 10 min.", "r²SCAN single point with band energies, 2 runs (48 atoms, 12 k-points, bands at 1 k-point): 25 s each on 4 vCPUs (AMD EPYC).", "HSE06 single point with band energies (48 atoms, 12 k-points, bands at 3 k-points): 75 s on 16 vCPUs (AMD EPYC).", "HSE06 single point (48 atoms, 6 k-points, cell with vacuum): 6.5 min on 16 vCPUs (AMD EPYC).", "HSE06 single point, 3 runs (96 atoms, 3 k-points, cell with vacuum): 17 to 20 min each on 32 vCPUs (AMD EPYC), summing to 55 min.", "Together these used 52 vCPU-hours.", "These runs were for 4 cuts of its faces together."]}}